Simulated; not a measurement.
{"material": "amorphous SiO₂/largely crystalline HfO₂ with an oxide layer of 75% Sn and 25% Al", "family": "dipole layers between amorphous silica and largely crystalline hafnia", "design": {"dopant": "Sn", "codopant": "Al", "share": 25}, "added_cations_1e14_per_cm2": {"Al": 1.81, "Sn": 5.44}, "method": "Learned potentials made this structure. NEP89 quenched the two films, and PET-MAD relaxed them, and then, with every mass set to 25 u, melted the middle of the stack at 5000 K, held it at 3200 K for 4.5 ps, cooled it to 1400 K in 9 ps and then to 100 K, and relaxed it. r²SCAN at 500 eV (PAW, Γ point, dipole correction) then relaxed it for up to 12 steps, towards 0.12 eV/Å. Atoms tagged 0 stayed where the potentials put them, and those tagged 2 moved as one body. The undoped stacks' and crystalline oxides' values were calculated beforehand in the DFT code, with the same PAW files. A threshold shift is the vacuum step of a blank, which is the same stack with a layer of HfO₂, less this stack's.", "check_against_measurements": "This method missed its check: for six elements, differences between mean shifts were 0.32 V off, where 0.25 was allowed and predicting no change gives 0.44. That supports a large change's direction, and not its size. The other quantities are unchecked. Measured with Al alone, in other stacks: +40 mV for each 10¹⁴/cm² (Suarez-Segovia et al., IEEE Electron Device Letters), and +0.12 V for 0.56 nm of its oxide (Zheng et al., IEEE Transactions on Electron Devices, 2022). No measured shift was compared for Sn.", "limits": "There is no silicon channel, gate metal or fixed charge, and the layer was put at the interface by hand. The potentials have no explicit long-range electrostatics. PET-MAD's energies favour large dipoles more than r²SCAN's do, so it probably exaggerates differences between layers. The slab's free faces can set its gap. The melt's height is fixed by an assumed volume for each oxide, which the added thickness mostly repeats.", "note": "This is one small glass. Its step scatters from glass to glass by 0.6 to 1.2 V, depending on the layer, so only the mean of many is a prediction. A state's shares are as the DFT code divides it among the atoms, and another division would give other shares.", "zero_of_the_shifts": "The blank only adds HfO₂ to HfO₂, which should shift nothing, yet its vacuum step lies 0.26 ± 0.05 V from that of the stack with no layer, for an unknown cause. So the zero of these shifts is unsure by about that much, and those from the blank were mostly more negative than the measured ones.", "threshold_shift_of_all_cells_V": {"mean": 0.015, "standard_error": 0.067, "cells": 117, "mean_from_the_stack_with_no_layer": 0.282}, "r2SCAN": {"vacuum_step_hafnia_less_silica_eV": -1.398, "slab_gap_eV": 3.302, "highest_filled_state_shares": {"Si": 0.0, "O": 0.96, "Hf": 0.02, "Sn": 0.01, "Al": 0.01}, "lowest_empty_state_shares": {"Si": 0.01, "O": 0.58, "Hf": 0.07, "Sn": 0.31, "Al": 0.03}, "threshold_shift_V": -0.006, "largest_force_left_eV_per_angstrom": 0.223, "dopants": {"Al": {"effective_coordination_number": 3.86, "oxygen_bond_angstrom": 1.761, "share_of_its_oxygens_on_Si": 0.12, "share_of_its_oxygens_on_Hf": 0.25}, "Sn": {"effective_coordination_number": 4.61, "oxygen_bond_angstrom": 2.006, "share_of_its_oxygens_on_Si": 0.25, "share_of_its_oxygens_on_Hf": 0.54}}, "Si_O_Si_bridges": 44, "oxygens_on_one_Si": 8, "O_O_bonds": 0}, "structure_from_the_learned_potentials": {"cell_angstrom": [10.5, 10.5, 29.0], "elements": "Si O Si O O Si Si O Si O O O O Si O Si O O O O Si O Si O O Si Si Si O O O O Si O O Si O O O Si O O O Si O Si O O O O O O O Si Si O O O O O O O Si Si Si O Si O O Si O O O Hf O O O Hf Hf O Hf O O O O O O O O O O Hf O O O Hf O O O Hf O O O O O Hf O O O Hf O Hf O Hf Hf O Hf O O O O O Hf Hf O Hf Hf O O O Hf O Hf Hf O O Hf O O O Hf O Hf Hf O Sn Sn O Sn O O O Sn Sn Sn O O O O O O O Al O O O Al", "tags": "00001100011011111111101000011110101011010100110101001100111000000000110012211121221212212221111111212211222122122122121112221111221221122122211111111111111111111111111", "positions_angstrom": [[4.75, 7.036, 8.611], [2.42, 5.132, 5.866], [0.911, 1.338, 6.13], [9.968, 1.146, 5.361], [7.51, 4.57, 12.552], [7.212, 5.538, 9.196], [4.015, 5.354, 6.243], [6.361, 6.863, 8.821], [9.177, 10.267, 5.794], [10.101, 7.49, 9.612], [4.446, 0.918, 9.343], [8.077, 5.046, 7.964], [2.539, 4.215, 15.994], [4.062, 0.886, 10.937], [6.54, 4.258, 9.915], [4.901, 6.7, 11.636], [2.514, 4.332, 10.53], [5.233, 5.009, 15.225], [6.502, 2.463, 11.857], [1.603, 9.025, 9.649], [1.623, 4.848, 9.308], [4.184, 5.686, 7.852], [1.599, 9.427, 11.242], [8.884, 2.545, 8.076], [4.571, 6.675, 5.455], [6.017, 2.934, 6.218], [1.333, 4.062, 6.459], [6.755, 0.956, 11.331], [1.844, 8.128, 12.147], [4.517, 2.621, 14.632], [2.771, 0.032, 11.324], [9.097, 10.41, 7.434], [0.301, 2.473, 13.404], [2.568, 8.235, 5.474], [2.964, 4.53, 13.148], [8.727, 3.839, 7.103], [8.06, 0.148, 11.833], [7.009, 1.086, 9.719], [7.56, 3.459, 6.014], [9.841, 6.211, 10.548], [10.188, 4.301, 6.466], [9.652, 2.022, 12.346], [1.618, 2.688, 5.624], [0.97, 7.788, 8.827], [1.847, 6.411, 8.881], [9.569, 0.656, 11.47], [4.386, 8.223, 7.551], [0.22, 10.09, 11.819], [6.209, 0.022, 7.47], [9.757, 0.888, 9.884], [0.701, 8.116, 7.292], [10.209, 9.089, 5.274], [0.11, 4.905, 9.976], [2.781, 3.517, 11.914], [6.171, 10.5, 5.84], [0.667, 1.459, 7.73], [8.247, 6.016, 10.344], [5.367, 0.19, 11.642], [4.222, 7.11, 10.174], [5.818, 1.536, 5.379], [7.659, 10.104, 5.264], [1.819, 3.884, 7.98], [4.148, 8.184, 5.928], [5.887, 1.155, 8.58], [1.2, 8.951, 5.988], [4.926, 4.071, 5.826], [9.696, 1.158, 8.32], [5.078, 9.391, 5.339], [9.804, 6.556, 12.14], [6.37, 4.034, 11.536], [1.77, 10.483, 6.0], [5.759, 2.565, 7.789], [9.103, 6.297, 18.792], [4.431, 2.485, 23.311], [0.43, 9.488, 21.723], [1.929, 2.517, 18.11], [7.713, 4.081, 16.229], [5.282, 9.685, 19.629], [7.097, 7.735, 22.209], [4.502, 0.924, 19.341], [4.433, 5.983, 23.31], [3.288, 0.735, 23.733], [1.417, 9.224, 17.584], [5.73, 7.733, 23.681], [9.727, 4.001, 19.607], [0.433, 5.987, 21.723], [5.681, 9.487, 21.725], [4.378, 4.002, 19.762], [0.478, 4.234, 23.678], [8.207, 2.485, 21.92], [8.209, 5.985, 21.918], [5.762, 2.447, 19.498], [4.01, 8.336, 18.909], [1.302, 7.71, 20.027], [9.279, 9.1, 18.822], [5.378, 5.793, 19.584], [10.064, 3.799, 17.092], [6.955, 0.755, 20.151], [8.537, 4.235, 23.731], [0.421, 5.807, 19.602], [5.678, 2.486, 21.724], [3.289, 7.736, 23.732], [6.731, 9.637, 18.237], [7.524, 7.917, 16.514], [0.428, 2.484, 21.72], [9.682, 2.484, 23.308], [3.286, 4.236, 23.736], [9.829, 8.963, 15.065], [5.728, 4.234, 23.68], [9.685, 9.484, 23.311], [4.344, 7.763, 16.039], [9.682, 5.984, 23.308], [0.481, 0.736, 23.68], [0.65, 2.484, 19.601], [1.846, 4.235, 22.207], [2.959, 9.486, 21.921], [0.617, 10.131, 15.797], [5.681, 5.984, 21.723], [5.092, 3.048, 17.525], [6.571, 7.641, 20.068], [1.941, 6.812, 15.399], [8.539, 0.737, 23.735], [4.433, 9.485, 23.31], [7.096, 0.735, 22.21], [9.838, 0.906, 19.621], [0.656, 9.604, 19.515], [2.857, 7.544, 17.427], [7.573, 2.421, 18.292], [2.956, 2.486, 21.922], [2.96, 5.984, 21.921], [8.282, 0.522, 18.485], [5.729, 0.737, 23.682], [1.845, 0.734, 22.206], [7.802, 7.811, 18.484], [1.7, 4.299, 20.103], [8.208, 9.485, 21.927], [1.847, 7.735, 22.207], [7.473, 1.684, 15.3], [8.538, 7.732, 23.735], [0.48, 7.736, 23.679], [7.095, 4.235, 22.207], [1.738, 0.677, 20.134], [8.273, 4.435, 18.203], [9.218, 2.48, 15.777], [4.237, 7.181, 13.032], [6.073, 3.006, 15.722], [3.261, 3.91, 17.966], [7.446, 7.1, 14.306], [6.005, 6.693, 15.884], [0.26, 1.36, 14.633], [10.361, 3.74, 14.359], [5.093, 5.052, 11.768], [2.671, 7.918, 13.928], [0.725, 5.169, 15.96], [7.848, 6.474, 12.501], [9.643, 0.828, 16.916], [2.235, 9.603, 14.809], [9.618, 6.196, 15.797], [6.893, 4.392, 19.935], [3.882, 2.41, 11.466], [3.893, 5.845, 18.116], [1.57, 2.575, 12.454], [8.824, 7.613, 15.344], [1.354, 6.021, 17.805], [6.37, 7.384, 11.623], [6.586, 6.006, 17.892], [3.724, 4.168, 14.646]]}, "structure_after_r2SCAN": {"cell_angstrom": [10.5, 10.5, 29.0], "elements": "Si O Si O O Si Si O Si O O O O Si O Si O O O O Si O Si O O Si Si Si O O O O Si O O Si O O O Si O O O Si O Si O O O O O O O Si Si O O O O O O O Si Si Si O Si O O Si O O O Hf O O O Hf Hf O Hf O O O O O O O O O O Hf O O O Hf O O O Hf O O O O O Hf O O O Hf O Hf O Hf Hf O Hf O O O O O Hf Hf O Hf Hf O O O Hf O Hf Hf O O Hf O O O Hf O Hf Hf O Sn Sn O Sn O O O Sn Sn Sn O O O O O O O Al O O O Al", "tags": "00001100011011111111101000011110101011010100110101001100111000000000110012211121221212212221111111212211222122122122121112221111221221122122211111111111111111111111111", "positions_angstrom": [[4.75, 7.036, 8.611], [2.42, 5.132, 5.866], [0.911, 1.338, 6.13], [9.968, 1.146, 5.361], [7.518, 4.614, 12.649], [7.218, 5.536, 9.206], [4.015, 5.354, 6.243], [6.361, 6.863, 8.821], [9.177, 10.267, 5.794], [10.076, 7.442, 9.523], [4.434, 0.956, 9.331], [8.077, 5.046, 7.964], [2.954, 4.775, 15.872], [4.024, 0.992, 10.913], [6.514, 4.295, 9.969], [5.022, 6.755, 11.626], [2.753, 4.521, 10.418], [5.589, 5.515, 15.092], [6.577, 2.485, 11.879], [1.614, 8.985, 9.689], [1.718, 4.894, 9.267], [4.184, 5.686, 7.852], [1.622, 9.488, 11.244], [8.884, 2.545, 8.076], [4.571, 6.675, 5.455], [6.017, 2.934, 6.218], [1.333, 4.062, 6.459], [6.733, 0.968, 11.345], [2.078, 8.342, 12.26], [4.955, 3.118, 14.476], [2.661, 0.226, 11.243], [9.097, 10.41, 7.434], [0.315, 2.666, 13.101], [2.568, 8.235, 5.474], [2.977, 4.595, 13.122], [8.727, 3.839, 7.103], [8.007, 0.091, 11.823], [6.986, 1.09, 9.735], [7.56, 3.459, 6.014], [9.899, 6.171, 10.486], [10.188, 4.301, 6.466], [9.668, 1.904, 12.272], [1.618, 2.688, 5.624], [0.97, 7.788, 8.827], [1.891, 6.453, 8.832], [9.528, 0.546, 11.435], [4.386, 8.223, 7.551], [0.154, 9.952, 11.786], [6.209, 0.022, 7.47], [9.735, 0.805, 9.861], [0.701, 8.116, 7.292], [10.209, 9.089, 5.274], [0.222, 4.888, 9.958], [2.838, 3.683, 11.81], [6.171, 10.5, 5.84], [0.667, 1.459, 7.73], [8.311, 5.916, 10.342], [5.301, 0.264, 11.658], [4.274, 7.142, 10.192], [5.818, 1.536, 5.379], [7.659, 10.104, 5.264], [1.819, 3.884, 7.98], [4.148, 8.184, 5.928], [5.887, 1.155, 8.58], [1.2, 8.951, 5.988], [4.926, 4.071, 5.826], [9.696, 1.158, 8.32], [5.078, 9.391, 5.339], [9.926, 6.579, 12.051], [6.399, 4.061, 11.598], [1.77, 10.483, 6.0], [5.759, 2.565, 7.789], [9.58, 6.82, 18.585], [4.937, 3.039, 23.156], [0.937, 10.042, 21.568], [2.369, 3.047, 17.936], [8.091, 4.674, 16.125], [5.87, 10.207, 19.483], [7.603, 8.288, 22.053], [5.017, 1.413, 19.2], [4.94, 6.537, 23.155], [3.794, 1.289, 23.578], [1.995, 9.803, 17.496], [6.236, 8.287, 23.525], [10.209, 4.527, 19.403], [0.939, 6.541, 21.567], [6.188, 10.041, 21.569], [4.873, 4.567, 19.598], [0.984, 4.788, 23.522], [8.713, 3.038, 21.764], [8.716, 6.539, 21.762], [6.234, 2.987, 19.358], [4.707, 8.631, 18.898], [1.826, 8.26, 19.881], [9.802, 9.646, 18.619], [5.766, 6.454, 19.434], [10.51, 4.458, 16.834], [7.454, 1.258, 19.988], [9.044, 4.789, 23.575], [0.862, 6.341, 19.488], [6.185, 3.04, 21.569], [3.796, 8.29, 23.577], [7.258, 10.17, 18.021], [8.082, 8.3, 16.327], [0.934, 3.038, 21.565], [10.189, 3.038, 23.152], [3.793, 4.789, 23.58], [10.297, 9.461, 15.061], [6.235, 4.788, 23.525], [10.192, 10.038, 23.156], [4.849, 8.34, 15.952], [10.188, 6.538, 23.152], [0.987, 1.29, 23.524], [1.122, 3.003, 19.454], [2.352, 4.789, 22.052], [3.466, 10.04, 21.765], [1.08, 10.686, 15.692], [6.188, 6.538, 21.568], [5.533, 3.53, 17.38], [7.168, 8.212, 19.933], [2.461, 7.445, 15.461], [9.046, 1.291, 23.58], [4.939, 10.039, 23.154], [7.602, 1.289, 22.054], [10.301, 1.437, 19.498], [1.142, 10.152, 19.38], [3.352, 8.106, 17.369], [8.046, 2.97, 18.192], [3.463, 3.04, 21.767], [3.466, 6.538, 21.765], [8.789, 1.078, 18.289], [6.236, 1.29, 23.527], [2.352, 1.288, 22.05], [8.325, 8.368, 18.296], [2.171, 4.845, 19.933], [8.714, 10.039, 21.771], [2.354, 8.289, 22.051], [7.881, 2.176, 15.357], [9.045, 8.286, 23.579], [0.986, 8.29, 23.523], [7.601, 4.789, 22.051], [2.226, 1.234, 19.975], [8.67, 4.976, 18.103], [9.632, 3.074, 15.602], [4.433, 7.291, 13.043], [6.488, 3.546, 15.57], [3.736, 4.403, 17.827], [7.791, 7.514, 14.14], [6.442, 7.168, 15.773], [0.663, 1.783, 14.448], [10.205, 3.94, 13.879], [5.139, 5.105, 11.862], [3.138, 8.454, 13.912], [1.221, 5.842, 15.923], [8.0, 6.487, 12.497], [10.191, 1.434, 16.807], [2.71, 10.184, 14.663], [10.205, 6.636, 15.081], [7.362, 4.968, 19.797], [3.917, 2.509, 11.474], [4.281, 6.341, 17.952], [1.449, 2.882, 12.007], [9.29, 8.068, 15.048], [1.749, 6.676, 17.711], [6.518, 7.356, 11.557], [6.973, 6.574, 17.772], [4.07, 4.613, 14.459]]}, "run_times": ["melt and quench of 2 cells with the learned potential PET-MAD, 64 runs (167 atoms): 3,048 to 6,376 s each on 4 vCPUs (AMD EPYC, Intel Xeon).", "r²SCAN relaxation, 128 runs (167 atoms): 121 to 1,069 s each on 16 vCPUs (AMD EPYC, Intel Xeon).", "HSE06 single point, 2 runs (167 atoms): 649 to 962 s each on 16 vCPUs (Intel Xeon)."]}